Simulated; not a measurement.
{"formula": "MnMoF6", "space_group": "R-3", "property": "effective masses", "method": {"name": "r²SCAN+U without spin–orbit coupling or phonons, as the bare bands' conductivity masses, averaged over each edge's carriers at 300 K", "program": "The DFT code and BoltzTraP2 26.3.1"}, "notes": ["A carrier's mass is the harmonic mean over directions.", "The distance to the next band is the least at one k-point, among the states within 0.1 eV of the edge.", "A density-of-states mass is that of one band with both spins which would hold as many carriers.", "The moments are held in their order, which a real crystal may have lost at 300 K. Another order, even of nearly the same energy, can halve or double a heavy mass.", "Values are capped at 50 mₑ. A heavier mass is only rough, and the interpolation's noise can make it far too light.", "These masses can depend strongly on the U, and with the same U two codes differed by a quarter in one of our tests. Real carriers in such a crystal may hop as small polarons, which are left out.", "Coordinates of k are in the reciprocal axes of the conventional cell.", "The remaining notes are on the crystal's structure and ground state.", "The gap in r²SCAN+U may be too narrow, but a U on Mo or W can also open a gap in a crystal that is really a metal.", "r²SCAN+U can choose the wrong magnetic order, or give one to a crystal that really has none."], "caution": "Some of these results are doubtful; see the notes after them.", "structure": {"cell": {"a": 5.188, "c": 14.522}, "sites": [["Mn", "3a", 0, 0, 0], ["Mo", "3b", 0, 0, 0.5], ["F", "18f", 0.0158, 0.3794, 0.2477]], "relaxed_in": "r²SCAN+U (U = 1.7 eV on Mn and 2.7 eV on Mo)", "starting_structure": "a guess, made by putting other elements into another crystal's structure, and relaxing or resizing it with learned potentials"}, "values": {"electron_mass_mₑ": 30, "electron_masses_by_direction_mₑ": {"in the ab plane": "over 50", "along c": 15}, "electron_density_of_states_mass_mₑ": 10, "effective_density_of_conduction_states_at_300_K_per_cm3": 8.3e+20, "conduction_bottom_at": "Γ", "distance_to_the_next_conduction_band_of_its_spin_eV": 3.0, "distance_to_the_conduction_bottom_of_the_other_spin_eV": 1.13, "hole_mass_mₑ": 4.9, "hole_masses_by_direction_mₑ": {"in the ab plane": 4.9, "along c": 4.9}, "hole_density_of_states_mass_mₑ": 12, "effective_density_of_valence_states_at_300_K_per_cm3": 1e+21, "valence_top_at": "zone-boundary point k = (0.5, 0, 0.5)", "distance_to_the_next_valence_band_of_its_spin_eV": 0.0, "distance_to_the_valence_top_of_the_other_spin_eV": 0.03}, "ground_state": {"method": "r²SCAN+U", "program": "dft", "energy_above_hull_meV_per_atom": 0, "magnetic_order": "ferrimagnetic"}, "notes_on_the_results": {"notes": ["Electrons, whose edge lies at Γ: 56 mₑ in the ab plane and 15.2 along c, with a harmonic mean of 29.6. Their density-of-states mass, that of one band with both spins which would hold as many carriers as all their valleys do, is 10.3 mₑ. At the edge's own wavevector, the next band of its spin lies 3.10 eV higher. Among the states within 0.1 eV of the edge, that vertical distance falls to about 3.00 eV. The other spin's edge lies about 1.13 eV higher.", "HSE06 puts the valence top at zone-boundary point k = (0, 0, 1.5), so the holes' masses may differ from these."], "on_the_method": {"known_error": "We have no test on magnets or on bands as narrow as its electrons' and holes', whose masses depend strongly on the functional and the U, and whose real carriers often hop as small polarons."}}, "run_times": {"this_property": ["r²SCAN+U single point with band energies, 5 runs (8 atoms, 7×7×7 k-mesh, spin-polarised): from 10 s (bands at 78 k-points) to 13 s (bands at 320 k-points) on 16 vCPUs (AMD EPYC), summing to 58 s.", "BoltzTraP2, band interpolation and Boltzmann transport (8 atoms, 5 bands, 612 irreducible k-points): 9 s on 4 vCPUs (AMD EPYC).", "Together these used 16 vCPU-minutes."]}}